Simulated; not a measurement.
{"fragment": "Mo(PhEt)2", "formula": "MoC16H20", "covered_by": "PhEt*, 1 in the cell, or 0.6 a nm²", "abbreviations": {"PhEt": "ethylbenzene, C8H10"}, "face": "Mo(110)", "about": "Part of a network of reactions for the thermal atomic layer deposition of Mo on itself. The slab was cut from the crystal at rev-vdW-DF2's lattice (a = 3.149 Å), and is 6.7 Å thick, with its lowest 50% of atoms held. In rev-vdW-DF2's tests of this slab with Cl, CO and an adatom, a finer k-mesh than the energies' moved an energy of adsorption by up to 0.03 eV (1.5%), a wider cell (where the site was the same) by 0.02 eV (0.8%), and more held layers by 0.02 eV (0.9%), where the percentages are of those energies' mean size. ", "method": "Plane-wave PAW DFT in our DFT code. rev-vdW-DF2 made the structures and vibrations, from starts that learned potentials proposed, and r²SCAN+rVV10, optB88-vdW and RPBE are single points on those structures. optB88-vdW is close kin to rev-vdW-DF2, so their agreement shows little. RPBE has no dispersion, so it binds large fragments too weakly, to the slab and to each other. A star marks what is adsorbed. Energies are electronic, with no zero-point energy unless they say so. PET-MAD ran with D3 dispersion. The slab is Mo100, with its lowest 50 atoms held, in a cell of 1.75 nm² by 25 Å, with a dipole correction. Its k-mesh is 2×2 shifted for structures and 3×3 for energies, which are extrapolated from a Gaussian smearing of 0.2 eV. Each energy had a search for lower electronic states. rev-vdW-DF2's also tested for a magnet, and the other methods have spin only where it found one. In a bond or a structure the slab's atoms are marked (s) and the layer's (l), and z is from the slab's highest atom under the layer alone. Atoms count as bonded within 1.22 times the sum of their covalent radii plus 0.1 Å, and hollows of different stacking aren't told apart. Wavenumbers are with the slab held still, so by the reduced mass the stretch of a bond to one of its atoms is too low, by up to about half where that atom is much the lighter. The layer is held still too, so the stretch of a heavy atom's bond to one of its light atoms can be several times too low. The layer's copies are spectators, and whatever the equation names is added to them. Every structure has that same count, which stay whole on the slab but are arranged anew, and its energy is taken against the layer alone, as its own search arranged it, which needn't be the lowest way. What is added can squeeze the spectators into the rest of a small cell, which can cost more than on a wide face at this coverage. Only a metal atom that is added, bare or in a complex, may bond to spectators, and not if one of its ligands is their like. Any other bond to one counts as another species, and so as another step. Whether such a layer would form, or last at a process's temperature, isn't tested here.", "the_layer_alone_in_rev-vdW-DF2": {"copies_by_their_bonds": {"C to 1 Mo (×3); C to 2 Mo (×2); C to 3 Mo": 1}}, "known_errors": ["Against 9 binding energies of H, O and small molecules on Ru, Rh and Ir, derived from measurements, the mean absolute error was 0.33 eV (29% of the mean size) in rev-vdW-DF2, 0.49 (43%) in r²SCAN+rVV10, 0.33 (29%) in optB88-vdW and 0.29 (25%) in RPBE. In rev-vdW-DF2, all of them were too strong. RPBE's error is mostly that of NH₃ and two alkanes, which it binds too weakly or not at all. In rev-vdW-DF2, 7 differences between them of over 0.2 eV (0.61 on average) were 25% off, and 100% had the right sign. So rev-vdW-DF2 missed our pass mark (0.2 eV and 25%, with differences under 50% off and 85% right in sign). Trends between faces are barely tested. No measured case had a halogen, a precursor or a large ligand, or was on Mo or a compound.", "In all 26 whole reactions that were checked against tabulated enthalpies (of metal halides, carbonyls and RuO₄), all four methods put the way from the gaseous precursor to the film too far uphill, by a mean 1.6 to 1.9 eV a molecule (47% to 57% of the mean size). Their spread doesn't show this error, and how it's shared among the steps is unknown.", "That check is of clean faces. Among spectators only two values were checked, water's binding among O on Ru and CO's barrier to burning among O on Rh (with 0.44 of a layer, against the measured 0.5), and the mean absolute error was 0.18 eV (20% of the mean size) in rev-vdW-DF2, 0.33 (37%) in r²SCAN+rVV10, 0.18 (21%) in optB88-vdW and 0.27 (30%) in RPBE. These are too few for a pass.", "A lower arrangement may exist. A fragment that is no step's reactant has seldom had such a start.", "Of 161 random states and tops on covered faces, a search twice as long from another seed found one lower by over 0.1 eV for 29 (18%), by 1.12 eV at most, and only a higher one for 25. It found one for 1 of the 2 that had none.", "In 14 random cases with no spin in the narrower cells, VASP's r²SCAN+rVV10 gave the saddles' heights over their two ends within 0.008 eV of this program's on average (1.0% of their mean size), and 0.04 eV at worst."], "search": "The learned potential PET-MAD relaxed 56 starts, and then 32 changes to the lowest. The starts brought the free molecule down onto the layer or into a hole in it, or took its poses from the clean face, so a lower form may lie behind a barrier. One more had DFT's state on the clean face, held while the spectators settled. Another learned potential relaxed the lowest again. DFT relaxed 5 of the proposed structures.", "reaction": "Mo(PhEt)2(g) → Mo(PhEt)2*", "its_energy_eV": {"covered": {"rev-vdW-DF2": -2.08, "r²SCAN+rVV10": -2.38, "optB88-vdW": -2.04, "RPBE": 0.45, "range": "2.83 eV, 163% of their mean size (0.34 eV without RPBE)", "signs": "differ, but only by RPBE's"}, "clean": {"rev-vdW-DF2": -2.2, "r²SCAN+rVV10": -2.51, "optB88-vdW": -2.11, "RPBE": 0.21}}, "rise_from_the_clean_face_eV": {"rev-vdW-DF2": 0.11, "r²SCAN+rVV10": 0.14, "optB88-vdW": 0.07, "RPBE": 0.24, "range": "0.17 eV, 121% of their mean size (0.07 eV without RPBE)", "signs": "agree"}, "in_rev-vdW-DF2": {"bonded": "C to 1 Mo (×3); C to 3 Mo; C to 2 Mo", "bonded_on_the_clean_face": "C to 1 Mo (×3); C to 3 Mo; C to 2 Mo", "bonds_to_the_slab_Å": {"C10–Mo(s)": [2.31], "C12–Mo(s)": [2.44, 2.5, 2.6], "C14–Mo(s)": [2.25], "C16–Mo(s)": [2.55, 2.63], "C18–Mo(s)": [2.37]}, "own_bonds_Å": {"C2–C6": 1.52, "Mo1–C9": 2.24, "C6–C9": 1.51, "Mo1–C10": 2.3, "C9–C10": 1.45, "Mo1–C12": 2.49, "C10–C12": 1.5, "Mo1–C14": 2.2, "C12–C14": 1.5, "Mo1–C16": 2.37, "C14–C16": 1.47, "Mo1–C18": 2.33, "C9–C18": 1.46, "C16–C18": 1.48, "C20–C24": 1.53, "Mo1–C27": 2.31, "C24–C27": 1.51, "Mo1–C28": 2.24, "C27–C28": 1.43, "Mo1–C30": 2.27, "C28–C30": 1.44, "Mo1–C32": 2.31, "C30–C32": 1.41, "Mo1–C34": 2.23, "C32–C34": 1.43, "Mo1–C36": 2.27, "C27–C36": 1.42, "C34–C36": 1.44}, "bader_charge_e": -0.71, "bader_charges_e": {"Mo1": 1.11, "C2": 0.02, "C6": 0.06, "C9": -0.14, "C10": -0.3, "C12": -0.32, "C14": -0.34, "C16": -0.24, "C18": -0.27, "C20": 0.03, "C24": 0.06, "C27": -0.09, "C28": -0.15, "C30": -0.12, "C32": -0.1, "C34": -0.14, "C36": -0.13}, "work_function_eV": {"the_layer_alone": 4.28, "with_it": 3.57}, "wavenumbers_cm-1": "32 40 47 67 73 87 98 100 115 133 168 184 204 231 239 250 261 272 293 334 346 357 360 374 399 422 433 451 489 498 526 533 537 601 608 635 681 684 705 722 748 762 784 795 817 822 839 848 871 880 911 949 958 976 988 991 999 1007 1023 1046 1057 1060 1068 1110 1116 1125 1161 1182 1190 1211 1247 1256 1263 1288 1299 1320 1336 1350 1358 1365 1376 1386 1393 1417 1424 1431 1437 1443 1447 1457 1473 2574 2681 2907 2910 2934 2936 2938 2981 2982 2992 3001 3011 3017 3048 3067 3073 3078 3082 3084 3101", "to_the_nearest_spectators_Å": ["H22–H(l) 2.30"], "structure_Å": "Mo1 0.00 0.00 3.97; C2 3.92 0.28 3.56; H3 4.26 -0.49 2.84; H4 3.50 -0.21 4.44; H5 4.82 0.85 3.86; C6 2.91 1.22 2.91; H7 3.42 1.72 2.04; H8 2.69 2.08 3.57; C9 1.60 0.60 2.51; C10 0.45 1.45 2.24; H11 0.48 2.49 2.55; C12 -0.85 0.85 1.79; H13 -1.74 1.50 2.04; C14 -1.07 -0.59 2.14; H15 -2.07 -1.00 2.28; C16 0.12 -1.44 2.09; H17 0.01 -2.51 2.34; C18 1.45 -0.84 2.34; H19 2.25 -1.50 2.67; C20 -2.96 -2.69 4.80; H21 -2.52 -3.38 5.53; H22 -4.00 -3.02 4.63; H23 -2.41 -2.81 3.85; C24 -2.94 -1.24 5.29; H25 -3.49 -0.60 4.57; H26 -3.51 -1.17 6.24; C27 -1.58 -0.64 5.52; C28 -1.45 0.79 5.48; H29 -2.33 1.41 5.29; C30 -0.18 1.41 5.73; H31 -0.10 2.50 5.72; C32 0.96 0.62 5.96; H33 1.94 1.09 6.11; C34 0.87 -0.80 5.85; H35 1.76 -1.42 5.96; C36 -0.41 -1.43 5.68; H37 -0.48 -2.51 5.65; Mo(s) 0.66 1.62 -0.06; Mo(s) -1.11 -0.93 -0.09; Mo(s) -2.11 1.69 -0.12; Mo(s) 1.63 -0.99 -0.02; H(l) -4.83 -3.63 2.57"}, "run_times": ["a search for a fragment's layers with the learned potential PET-MAD (226 atoms): 3,383 s on 16 vCPUs (AMD EPYC).", "anneals by molecular dynamics, and relaxations with a learned potential, and not DFT (118 atoms): 100 s on one shared H100.", "relaxations with a learned potential, and not DFT, 2 runs (118 to 155 atoms): 3 s each on one shared H100.", "rev-vdW-DF2 relaxation of a slab in our DFT code, 10 runs (118 to 155 atoms): 298 to 3,400 s each on 16 vCPUs (AMD EPYC, Intel Xeon).", "a run of our DFT code that needed more memory (118 atoms): 288 s on 16 vCPUs (AMD EPYC).", "rev-vdW-DF2 single point on a slab in our DFT code, with a search for lower electronic states (118 atoms): 336 s on 32 vCPUs (AMD EPYC).", "a search for a fragment's poses with the learned potential PET-MAD (137 atoms): 719 s on 16 vCPUs (AMD EPYC).", "a search for a fragment's poses among spectators with the learned potential PET-MAD (155 atoms): 664 s on 16 vCPUs (Intel Xeon).", "a search for spectators' places around a held fragment with the learned potential PET-MAD (155 atoms): 129 s on 16 vCPUs (Intel Xeon).", "rev-vdW-DF2 single point on a slab in our DFT code, with a search for lower electronic states, 3 runs (118 to 155 atoms): 137 to 786 s each on 16 vCPUs (AMD EPYC, Intel Xeon).", "r²SCAN+rVV10 single point on a slab in our DFT code, with a search for lower electronic states, 2 runs (118 to 155 atoms): 301 to 681 s each on 16 vCPUs (AMD EPYC, Intel Xeon).", "optB88-vdW single point on a slab in our DFT code, with a search for lower electronic states, 2 runs (118 to 155 atoms): 109 to 181 s each on 16 vCPUs (AMD EPYC).", "RPBE single point on a slab in our DFT code, with a search for lower electronic states, 2 runs (118 to 155 atoms): 134 to 203 s each on 16 vCPUs (AMD EPYC, Intel Xeon).", "rev-vdW-DF2 force constants of an adsorbate by finite differences in our DFT code, 7 runs (155 atoms): 1,398 to 2,393 s each on 16 vCPUs (AMD EPYC, Intel Xeon)."]}